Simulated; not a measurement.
{"series": "dissociative adsorption, as the face changes (reaction: Si₃H₈(g) → SiH(SiH₃)₂* + H*; crystal: Si; cover of the other sites: none)", "what_changes": "the face", "about": "These values are gathered from the members' own records, and the series may have further members that aren't given here. A pair of members is compared in the methods that have both. The methods disagree on it if two put it in opposite orders, each by more than any stated margin, and it's otherwise too close to tell if one is within that margin. Signs are counted likewise. A percentage is null where the mean size is within the margin. Agreement between methods doesn't show that they're right.", "quantities": [{"quantity": "the barrier from the lowest earlier minimum on the surface to the saddle, in eV", "methods_and_checks": ["Plane-wave PAW DFT on slabs in the DFT code, with no zero-point terms. A learned potential proposed the structures, r²SCAN+rVV10 converged them, and any other method is a single point on those. This sort of step missed our check against measurements. Against 3 measured activation energies of hydrides' and HCl's sticking on Si(001) and Ge(001), with zero-point terms added and the lowest of our mechanisms for each, r²SCAN+rVV10 was off by 0.33 eV on average (98% of their mean size), and too low in each. On the same structures the error was 0.26 eV (77%) in HSE06-D3(BJ), 0.21 eV (62%) in rev-vdW-DF2, 0.19 eV (57%) in RPBE. An apparent activation energy of sticking is only a rough measure of the saddle's energy from the gas. RPBE has no dispersion term, so can put a state that dispersion binds, as it does a large adsorbed molecule, far too high. The methods' agreement is therefore also counted without it."], "members": [{"member": "(001)-2×1 with rebonded SB steps, at two neighbouring rebonded atoms at a step's foot (bare Si and bare Si)", "note": "Its own record lists a doubt.", "r²SCAN+rVV10": 0.15, "HSE06-D3(BJ)": 0.21, "rev-vdW-DF2": 0.17, "RPBE": 0.0}, {"member": "(001)-2×1, at the two atoms of one dimer (bare Si and bare Si)", "note": "Its own record lists a doubt.", "r²SCAN+rVV10": 0.28, "HSE06-D3(BJ)": 0.35, "rev-vdW-DF2": 0.35, "RPBE": 0.07}], "agreement": {"margin": 0.03, "all methods but RPBE": {"on_each_member's_sign": {"agree": 2, "disagree": 0}, "on_each_pair's_order": {"agree": 1, "disagree": 0}}, "all methods": {"on_each_member's_sign": {"agree": 1, "disagree": 0, "too_close_to_tell": 1}, "on_each_pair's_order": {"agree": 1, "disagree": 0}}, "HSE06-D3(BJ) against r²SCAN+rVV10": {"on_each_member's_sign": {"agree": 2, "disagree": 0}, "on_each_pair's_order": {"agree": 1, "disagree": 0}, "mean_difference": 0.065, "mean_absolute_difference_as_percent_of_the_mean_size": 30.2, "mean_absolute_difference_in_changes_between_members_as_percent_of_their_mean_size": 7.7}, "rev-vdW-DF2 against r²SCAN+rVV10": {"on_each_member's_sign": {"agree": 2, "disagree": 0}, "on_each_pair's_order": {"agree": 1, "disagree": 0}, "mean_difference": 0.045, "mean_absolute_difference_as_percent_of_the_mean_size": 20.9, "mean_absolute_difference_in_changes_between_members_as_percent_of_their_mean_size": 38.5}, "RPBE against r²SCAN+rVV10": {"on_each_member's_sign": {"agree": 1, "disagree": 0, "too_close_to_tell": 1}, "on_each_pair's_order": {"agree": 1, "disagree": 0}, "mean_difference": -0.18, "mean_absolute_difference_as_percent_of_the_mean_size": 83.7, "mean_absolute_difference_in_changes_between_members_as_percent_of_their_mean_size": 46.2}}}, {"quantity": "the largest rise on the whole way from the reactants to the products, any desorption included, in eV", "methods_and_checks": ["Plane-wave PAW DFT on slabs in the DFT code, with no zero-point terms. A learned potential proposed the structures, r²SCAN+rVV10 converged them, and any other method is a single point on those. This sort of step missed our check against measurements. Against 3 measured activation energies of hydrides' and HCl's sticking on Si(001) and Ge(001), with zero-point terms added and the lowest of our mechanisms for each, r²SCAN+rVV10 was off by 0.33 eV on average (98% of their mean size), and too low in each. On the same structures the error was 0.26 eV (77%) in HSE06-D3(BJ), 0.21 eV (62%) in rev-vdW-DF2, 0.19 eV (57%) in RPBE. An apparent activation energy of sticking is only a rough measure of the saddle's energy from the gas. RPBE has no dispersion term, so can put a state that dispersion binds, as it does a large adsorbed molecule, far too high. The methods' agreement is therefore also counted without it."], "members": [{"member": "(001)-2×1 with rebonded SB steps, at two neighbouring rebonded atoms at a step's foot (bare Si and bare Si)", "note": "Its own record lists a doubt.", "r²SCAN+rVV10": 0.15, "HSE06-D3(BJ)": 0.21, "rev-vdW-DF2": 0.17, "RPBE": 0.11}, {"member": "(001)-2×1, at the two atoms of one dimer (bare Si and bare Si)", "note": "Its own record lists a doubt.", "r²SCAN+rVV10": 0.28, "HSE06-D3(BJ)": 0.35, "rev-vdW-DF2": 0.35, "RPBE": 0.25}], "agreement": {"margin": 0.03, "all methods but RPBE": {"on_each_member's_sign": {"agree": 2, "disagree": 0}, "on_each_pair's_order": {"agree": 1, "disagree": 0}}, "all methods": {"on_each_member's_sign": {"agree": 2, "disagree": 0}, "on_each_pair's_order": {"agree": 1, "disagree": 0}}, "HSE06-D3(BJ) against r²SCAN+rVV10": {"on_each_member's_sign": {"agree": 2, "disagree": 0}, "on_each_pair's_order": {"agree": 1, "disagree": 0}, "mean_difference": 0.065, "mean_absolute_difference_as_percent_of_the_mean_size": 30.2, "mean_absolute_difference_in_changes_between_members_as_percent_of_their_mean_size": 7.7}, "rev-vdW-DF2 against r²SCAN+rVV10": {"on_each_member's_sign": {"agree": 2, "disagree": 0}, "on_each_pair's_order": {"agree": 1, "disagree": 0}, "mean_difference": 0.045, "mean_absolute_difference_as_percent_of_the_mean_size": 20.9, "mean_absolute_difference_in_changes_between_members_as_percent_of_their_mean_size": 38.5}, "RPBE against r²SCAN+rVV10": {"on_each_member's_sign": {"agree": 2, "disagree": 0}, "on_each_pair's_order": {"agree": 1, "disagree": 0}, "mean_difference": -0.035, "mean_absolute_difference_as_percent_of_the_mean_size": 16.3, "mean_absolute_difference_in_changes_between_members_as_percent_of_their_mean_size": 7.7}}}, {"quantity": "the saddle's energy from the gas, in eV", "methods_and_checks": ["Plane-wave PAW DFT on slabs in the DFT code, with no zero-point terms. A learned potential proposed the structures, r²SCAN+rVV10 converged them, and any other method is a single point on those. This sort of step missed our check against measurements. Against 3 measured activation energies of hydrides' and HCl's sticking on Si(001) and Ge(001), with zero-point terms added and the lowest of our mechanisms for each, r²SCAN+rVV10 was off by 0.33 eV on average (98% of their mean size), and too low in each. On the same structures the error was 0.26 eV (77%) in HSE06-D3(BJ), 0.21 eV (62%) in rev-vdW-DF2, 0.19 eV (57%) in RPBE. An apparent activation energy of sticking is only a rough measure of the saddle's energy from the gas. RPBE has no dispersion term, so can put a state that dispersion binds, as it does a large adsorbed molecule, far too high. The methods' agreement is therefore also counted without it."], "members": [{"member": "(001)-2×1 with rebonded SB steps, at two neighbouring rebonded atoms at a step's foot (bare Si and bare Si)", "note": "Its own record lists a doubt.", "r²SCAN+rVV10": -0.71, "HSE06-D3(BJ)": -0.96, "rev-vdW-DF2": -0.69, "RPBE": 0.11}, {"member": "(001)-2×1, at the two atoms of one dimer (bare Si and bare Si)", "note": "Its own record lists a doubt.", "r²SCAN+rVV10": -0.5, "HSE06-D3(BJ)": -0.69, "rev-vdW-DF2": -0.43, "RPBE": 0.25}], "agreement": {"margin": 0.03, "all methods but RPBE": {"on_each_member's_sign": {"agree": 2, "disagree": 0}, "on_each_pair's_order": {"agree": 1, "disagree": 0}}, "all methods": {"on_each_member's_sign": {"agree": 0, "disagree": 2}, "on_each_pair's_order": {"agree": 1, "disagree": 0}}, "HSE06-D3(BJ) against r²SCAN+rVV10": {"on_each_member's_sign": {"agree": 2, "disagree": 0}, "on_each_pair's_order": {"agree": 1, "disagree": 0}, "mean_difference": -0.22, "mean_absolute_difference_as_percent_of_the_mean_size": 36.4, "mean_absolute_difference_in_changes_between_members_as_percent_of_their_mean_size": 28.6}, "rev-vdW-DF2 against r²SCAN+rVV10": {"on_each_member's_sign": {"agree": 2, "disagree": 0}, "on_each_pair's_order": {"agree": 1, "disagree": 0}, "mean_difference": 0.045, "mean_absolute_difference_as_percent_of_the_mean_size": 7.4, "mean_absolute_difference_in_changes_between_members_as_percent_of_their_mean_size": 23.8}, "RPBE against r²SCAN+rVV10": {"on_each_member's_sign": {"agree": 0, "disagree": 2}, "on_each_pair's_order": {"agree": 1, "disagree": 0}, "mean_difference": 0.785, "mean_absolute_difference_as_percent_of_the_mean_size": 129.8, "mean_absolute_difference_in_changes_between_members_as_percent_of_their_mean_size": 33.3}}}, {"quantity": "the adsorption energy, in eV", "methods_and_checks": ["Plane-wave PAW DFT on slabs in the DFT code, with no zero-point terms. A learned potential proposed the structures, r²SCAN+rVV10 converged them, and any other method is a single point on those. This sort of step missed our check against measurements. Against 3 measured activation energies of hydrides' and HCl's sticking on Si(001) and Ge(001), with zero-point terms added and the lowest of our mechanisms for each, r²SCAN+rVV10 was off by 0.33 eV on average (98% of their mean size), and too low in each. On the same structures the error was 0.26 eV (77%) in HSE06-D3(BJ), 0.21 eV (62%) in rev-vdW-DF2, 0.19 eV (57%) in RPBE. An apparent activation energy of sticking is only a rough measure of the saddle's energy from the gas. RPBE has no dispersion term, so can put a state that dispersion binds, as it does a large adsorbed molecule, far too high. The methods' agreement is therefore also counted without it."], "members": [{"member": "(001)-2×1 with rebonded SB steps, at two neighbouring rebonded atoms at a step's foot (bare Si and bare Si)", "note": "Its own record lists a doubt.", "r²SCAN+rVV10": -0.86, "HSE06-D3(BJ)": -1.17, "rev-vdW-DF2": -0.86, "RPBE": 0.11}, {"member": "(001)-2×1, at the two atoms of one dimer (bare Si and bare Si)", "note": "Its own record lists a doubt.", "r²SCAN+rVV10": -0.78, "HSE06-D3(BJ)": -1.05, "rev-vdW-DF2": -0.78, "RPBE": 0.19}], "agreement": {"margin": 0.03, "all methods but RPBE": {"on_each_member's_sign": {"agree": 2, "disagree": 0}, "on_each_pair's_order": {"agree": 1, "disagree": 0}}, "all methods": {"on_each_member's_sign": {"agree": 0, "disagree": 2}, "on_each_pair's_order": {"agree": 1, "disagree": 0}}, "HSE06-D3(BJ) against r²SCAN+rVV10": {"on_each_member's_sign": {"agree": 2, "disagree": 0}, "on_each_pair's_order": {"agree": 1, "disagree": 0}, "mean_difference": -0.29, "mean_absolute_difference_as_percent_of_the_mean_size": 35.4, "mean_absolute_difference_in_changes_between_members_as_percent_of_their_mean_size": 50.0}, "rev-vdW-DF2 against r²SCAN+rVV10": {"on_each_member's_sign": {"agree": 2, "disagree": 0}, "on_each_pair's_order": {"agree": 1, "disagree": 0}, "mean_difference": 0.0, "mean_absolute_difference_as_percent_of_the_mean_size": 0.0, "mean_absolute_difference_in_changes_between_members_as_percent_of_their_mean_size": 0.0}, "RPBE against r²SCAN+rVV10": {"on_each_member's_sign": {"agree": 0, "disagree": 2}, "on_each_pair's_order": {"agree": 1, "disagree": 0}, "mean_difference": 0.97, "mean_absolute_difference_as_percent_of_the_mean_size": 118.3, "mean_absolute_difference_in_changes_between_members_as_percent_of_their_mean_size": 0.0}}}, {"quantity": "the reaction energy, in eV", "methods_and_checks": ["Plane-wave PAW DFT on slabs in the DFT code, with no zero-point terms. A learned potential proposed the structures, r²SCAN+rVV10 converged them, and any other method is a single point on those. This sort of step missed our check against measurements. Against 3 measured activation energies of hydrides' and HCl's sticking on Si(001) and Ge(001), with zero-point terms added and the lowest of our mechanisms for each, r²SCAN+rVV10 was off by 0.33 eV on average (98% of their mean size), and too low in each. On the same structures the error was 0.26 eV (77%) in HSE06-D3(BJ), 0.21 eV (62%) in rev-vdW-DF2, 0.19 eV (57%) in RPBE. An apparent activation energy of sticking is only a rough measure of the saddle's energy from the gas. RPBE has no dispersion term, so can put a state that dispersion binds, as it does a large adsorbed molecule, far too high. The methods' agreement is therefore also counted without it."], "members": [{"member": "(001)-2×1 with rebonded SB steps, at two neighbouring rebonded atoms at a step's foot (bare Si and bare Si)", "note": "Its own record lists a doubt.", "r²SCAN+rVV10": -3.1, "HSE06-D3(BJ)": -3.41, "rev-vdW-DF2": -2.84, "RPBE": -1.86}, {"member": "(001)-2×1, at the two atoms of one dimer (bare Si and bare Si)", "note": "Its own record lists a doubt. In RPBE another of its products lies lower.", "r²SCAN+rVV10": -2.82, "HSE06-D3(BJ)": -3.09, "rev-vdW-DF2": -2.6, "RPBE": -1.56}], "agreement": {"margin": 0.03, "all methods but RPBE": {"on_each_member's_sign": {"agree": 2, "disagree": 0}, "on_each_pair's_order": {"agree": 1, "disagree": 0}}, "all methods": {"on_each_member's_sign": {"agree": 2, "disagree": 0}, "on_each_pair's_order": {"agree": 1, "disagree": 0}}, "HSE06-D3(BJ) against r²SCAN+rVV10": {"on_each_member's_sign": {"agree": 2, "disagree": 0}, "on_each_pair's_order": {"agree": 1, "disagree": 0}, "mean_difference": -0.29, "mean_absolute_difference_as_percent_of_the_mean_size": 9.8, "mean_absolute_difference_in_changes_between_members_as_percent_of_their_mean_size": 14.3}, "rev-vdW-DF2 against r²SCAN+rVV10": {"on_each_member's_sign": {"agree": 2, "disagree": 0}, "on_each_pair's_order": {"agree": 1, "disagree": 0}, "mean_difference": 0.24, "mean_absolute_difference_as_percent_of_the_mean_size": 8.1, "mean_absolute_difference_in_changes_between_members_as_percent_of_their_mean_size": 14.3}, "RPBE against r²SCAN+rVV10": {"on_each_member's_sign": {"agree": 2, "disagree": 0}, "on_each_pair's_order": {"agree": 1, "disagree": 0}, "mean_difference": 1.25, "mean_absolute_difference_as_percent_of_the_mean_size": 42.2, "mean_absolute_difference_in_changes_between_members_as_percent_of_their_mean_size": 7.1}}}]}